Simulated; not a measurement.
{"formula": "MnAl2WO8", "space_group": "Cmmm", "property": "relaxed structure and formation energy", "method": {"name": "r²SCAN+U (U = 1.7 eV on Mn and 3 eV on W)", "program": "dft", "known_error": "On oxides and halides with a U in our tests, it missed measured formation enthalpies by 0.03 eV per atom and volumes by 1% on average. Its competing phases and elements may have used one too. Put on one zero, their energies agreed within 0.13 meV per atom in nine of ten, but about one magnetic run in fifty ended in another state."}, "notes": ["A learned potential took the relaxation's first steps, and DFT finished it. No distortion of lower symmetry was looked for, except any that an order of spins or orbitals brings, so the crystal may be unstable against one.", "The values with spin–orbit coupling rest on a further run, with no atom moved and the spins started along c. All the others leave it out.", "The hull is built from a list of measured and predicted phases of these elements, in the same method. Most of those were relaxed by a learned potential and then loosely by DFT, which in a few left the potential's cell as it was.", "The energies of the metals with a U, and of O₂, F₂ and Cl₂, each have a shift that is fitted to measured formation enthalpies.", "A label such as O1 counts that element's sites, in the structure's order.", "The formation energy is relative to Mn's fitted energy, fcc Al, W's fitted energy and O₂'s fitted energy.", "Our list of phases has no other structure of this formula, so none was compared.", "Its gap is called direct or indirect in the zone of the magnetic cell, which is twice as large as the crystal's primitive cell and folds its bands.", "The formation energy isn't corrected for spin–orbit coupling.", "In our tests on oxides, the gap in r²SCAN with a U missed measured ones by 0.5 eV on average, and was about as often too wide as too narrow.", "r²SCAN+U can choose the wrong magnetic order, or give one to a crystal that really has none."], "structure": {"cell": {"a": 6.216, "b": 6.459, "c": 5.751}, "sites": [["Mn", "2a", 0, 0, 0], ["Al", "4l", 0, 0.5, 0.2413], ["W", "2d", 0, 0, 0.5], ["O", "4g", 0.3021, 0, 0], ["O", "4h", 0.3081, 0, 0.5], ["O", "8n", 0, 0.1958, 0.2522]], "relaxed_in": "r²SCAN+U (U = 1.7 eV on Mn and 3 eV on W)", "before_relaxation": {"source": "a calculated one from the Alexandria database", "space_group": "Cmmm", "cell": {"a": 6.296, "b": 6.565, "c": 5.838}, "sites": [["Mn", "2a", 0, 0, 0], ["Al", "4l", 0, 0.5, 0.2411], ["W", "2d", 0, 0, 0.5], ["O", "4g", 0.3043, 0, 0], ["O", "4h", 0.3099, 0, 0.5], ["O", "8n", 0, 0.1965, 0.2523]]}}, "values": {"formation_energy_eV_per_atom": -2.573, "energy_above_hull_meV_per_atom": 35, "band_gap_eV": 1.44, "gap_is_direct": true, "least_direct_gap_eV": 1.44, "density_g_per_cm3": 6.05, "volume_Å3_per_atom": 9.62, "magnetic_order": "antiferromagnetic", "kind_of_order_is_decided_in_this_method": true, "net_moment_μB_per_formula_unit": 0.0, "band_gap_with_spin_orbit_eV": 1.44, "dimensions_of_bonding": 3, "is_polar": false, "nearest_neighbours_Å": {"Al–O": 1.85, "Mn–O": 1.88, "W–O": 1.91}, "neighbours": {"Mn": "6 O (2 at 1.88 and 4 at 1.92 Å) [MnO₆ octahedron, angles 82 to 98°]", "Al": "6 O (2 at 1.85, 2 at 1.91 and 2 at 1.97 Å) [AlO₆ octahedron, angles 77 to 100°]", "W": "6 O at 1.91 Å [WO₆ octahedron, angles 83 to 97°]", "O1": "2 Al at 1.85 Å and 1 Mn at 1.88 Å", "O2": "2 Al at 1.91 Å and 1 W at 1.91 Å", "O3": "1 W at 1.91 Å, 1 Mn at 1.92 Å and 1 Al at 1.97 Å"}, "shortest_distances_of_other_pairs_Å": {"Al–Al": 2.78, "Mn–W": 2.88, "Mn–Al": 3.4, "Al–W": 3.45}, "lowest_mixture_of_other_formulas": [{"formula": "Al2O3", "space_group": "R-3c", "share_of_atoms": 0.417, "formation_energy_eV_per_atom": -3.397, "structure_is_from": "the Materials Project"}, {"formula": "WO3", "space_group": "Pbcn", "share_of_atoms": 0.333, "formation_energy_eV_per_atom": -2.2, "structure_is_from": "the Materials Project"}, {"formula": "MnO2", "space_group": "P4_2/mnm", "share_of_atoms": 0.25, "formation_energy_eV_per_atom": -1.836, "structure_is_from": "the Materials Project"}], "energy_above_that_mixture_meV_per_atom": 35}, "notes_on_the_results": {"notes": ["Through its 6 O, Mn shares edges with 2 W, and corners with 8 Al. Through its 6 O, Al shares edges with 2 Al, and corners with 4 Mn and 4 W. Through its 6 O, W shares edges with 2 Mn, and corners with 8 Al.", "Occupations of the d shells' natural orbitals, out of 1 for each spin, with U = 1.7 eV on Mn and 3 eV on W: Mn, majority 1.00, 0.99 × 2, 0.48, 0.46 and minority 0.33, 0.31, 0.17, 0.13, 0.09; W, 0.40 × 2, 0.35, 0.33, 0.25 in both spins."]}, "run_times": {"relaxation_and_ground_state": ["The learned potential PET-OMat, first guess at the structure, which DFT may not use (12 atoms): 12 s on 4 vCPUs (AMD EPYC).", "r²SCAN+U single point, 9 runs: from 7 s (12 atoms, 96 k-points, light settings) to 26 s (12 atoms, 360 k-points, spin-polarised) on 4 vCPUs (AMD EPYC), summing to 2.2 min.", "r²SCAN+U single point, 4 runs (spin-polarised): from 7 s (24 atoms, 54 k-points, light settings) to 21 s (24 atoms, 210 k-points) on 16 vCPUs, summing to 57 s.", "r²SCAN+U relaxation (12 atoms, 150 k-points, spin-polarised, 7 steps): 9 s on 16 vCPUs (AMD EPYC).", "r²SCAN+U single point with band energies, 3 runs (24 atoms, spin-polarised): from 10 s (30 k-points, bands at 10 k-points) to 50 s (210 k-points, bands at 95 k-points) on 16 vCPUs (AMD EPYC), summing to 80 s.", "r²SCAN+U+SOC single point with band energies (24 atoms, 30 k-points, bands at 10 k-points): 80 s on 16 vCPUs (AMD EPYC).", "Together these used 70 vCPU-minutes."]}}